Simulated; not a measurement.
{"formula": "YRu3Si7", "space_group": "R-3c", "property": "relaxed structure and formation energy", "method": {"name": "r²SCAN", "program": "dft", "known_error": "On alloys and other crystals with few anions or none in our tests, it missed measured formation enthalpies by 0.05 eV per atom and volumes by 1.5% on average. Its competing phases and elements may have used any of our builds. Put on one zero, their energies agreed within 0.13 meV per atom in nine of ten, but about one magnetic run in fifty ended in another state."}, "notes": ["A learned potential took the relaxation's first steps, and DFT finished it. No distortion of lower symmetry was looked for, except any that an order of spins or orbitals brings, so the crystal may be unstable against one.", "The hull is built from a list of measured and predicted phases of these elements, in the same method. Most of those were relaxed by a learned potential and then loosely by DFT, which in a few left the potential's cell as it was.", "In our tests the cohesive energies of 22 transition metals missed by 0.4 eV per atom on average, and a compound carries its elements' errors in proportion.", "The states at the Fermi level are averaged over about 0.1 eV.", "A label such as Si1 counts that element's sites, in the structure's order.", "The formation energy is relative to hcp Y (ferromagnetic in r²SCAN, unlike the real metal; the moments lower that metal by about 40 meV per Y atom), hcp Ru and diamond Si.", "Our list of phases has no other structure of this formula, so none was compared."], "values": {"formation_energy_eV_per_atom": -0.534, "energy_above_hull_meV_per_atom": 107, "cohesive_energy_eV_per_atom": 5.6, "band_gap_eV": 0.0, "states_at_fermi_level_per_eV_per_atom": 0.47, "unenhanced_sommerfeld_coefficient_mJ_per_K2_per_mol_of_atoms": 1.1, "density_g_per_cm3": 5.9, "volume_Å3_per_atom": 15.05, "magnetic_order": "none", "dimensions_of_bonding": 3, "is_polar": false, "nearest_neighbours_Å": {"Ru–Si": 2.43, "Y–Ru": 3.04}, "neighbours": {"Y": "6 Ru at 3.04 Å and 12 Si (6 at 3.12 and 6 at 3.21 Å)", "Ru": "7 Si (2 at 2.43, 2 at 2.45 and 3 at 2.50 Å) and 2 Y at 3.04 Å", "Si1": "3 Ru at 2.50 Å and 6 Si at 2.66 Å", "Si2": "3 Ru (1 at 2.43, 1 at 2.45 and 1 at 2.50 Å), 5 Si at 2.57 to 2.82 Å and 2 Y at 3.12 and 3.21 Å"}, "lowest_mixture_of_other_formulas": [{"formula": "RuSi2", "space_group": "Cmce", "share_of_atoms": 0.578, "formation_energy_eV_per_atom": -0.566, "structure_is_from": "the Materials Project"}, {"formula": "Y5Ru4Si14", "space_group": "P2_1/c", "share_of_atoms": 0.369, "formation_energy_eV_per_atom": -0.721, "structure_is_by_analogy": true}, {"formula": "Y2Ru3Si5", "space_group": "P4/mnc", "share_of_atoms": 0.053, "formation_energy_eV_per_atom": -0.897, "structure_is_by_analogy": true}], "energy_above_that_mixture_meV_per_atom": 107}, "structure": {"cell": {"a": 7.611, "c": 19.801}, "sites": [["Y", "6b", 0, 0, 0], ["Ru", "18e", 0.3289, 0, 0.25], ["Si", "6a", 0, 0, 0.25], ["Si", "36f", 0.0073, 0.1983, 0.1387]], "relaxed_in": "r²SCAN", "before_relaxation": {"source": "a calculated one from the Alexandria database", "space_group": "R-3c", "cell": {"a": 7.632, "c": 19.968}, "sites": [["Y", "6b", 0, 0, 0], ["Ru", "18e", 0.3275, 0, 0.25], ["Si", "6a", 0, 0, 0.25], ["Si", "36f", 0.0084, 0.201, 0.1382]]}}, "notes_on_the_results": {"notes": ["No lower state came from starting with parallel or opposed spins."]}, "run_times": {"relaxation_and_ground_state": ["The learned potential PET-MAD, first guess at the structure, which DFT may not use (22 atoms): 20 s on 4 vCPUs (AMD EPYC).", "r²SCAN single point, 3 runs (22 atoms): from 16 s (100 k-points, light settings) to 22 s (3×3×3 k-mesh, spin-polarised) on 4 vCPUs (Intel Xeon), summing to 58 s.", "r²SCAN single point, 9 runs: from 5 s (22 atoms, 100 k-points, spin-polarised, light settings) to 87 s (44 atoms, 50 k-points, spin-polarised, light settings) on 16 vCPUs, summing to 3.2 min.", "r²SCAN relaxation (22 atoms, 5×5×5 k-mesh, 6 steps): 12 s on 16 vCPUs (Intel Xeon).", "r²SCAN single point with band energies (22 atoms, 5×5×5 k-mesh, bands at 101 k-points): 29 s on 16 vCPUs (Intel Xeon).", "Together these used 68 vCPU-minutes."]}}